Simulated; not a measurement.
{"formula": "YScSb", "space_group": "P4/nmm", "property": "relaxed structure and formation energy", "method": {"name": "r²SCAN", "program": "dft", "known_error": "On compounds other than oxides and halides in our tests, it missed measured formation enthalpies by 0.06 eV per atom and volumes by 1.6% on average."}, "notes": ["A learned potential took the relaxation's first steps, and DFT finished it. No distortion of lower symmetry was looked for, except any that an order of spins or orbitals brings, so the crystal may be unstable against one.", "The values with spin–orbit coupling rest on a further run, with no atom moved and the spins started along c. All the others leave it out.", "The hull is built from a list of measured and predicted phases of these elements, in the same method. Most of those were relaxed by a learned potential and then loosely by DFT, which in a few left the potential's cell as it was.", "In our tests the cohesive energies of 22 transition metals missed by 0.4 eV per atom on average, and a compound carries its elements' errors in proportion.", "The states at the Fermi level are averaged over about 0.1 eV."], "caution": "Some of these results are doubtful; see the notes after them.", "values": {"formation_energy_eV_per_atom": -1.012, "energy_above_hull_meV_per_atom": 0, "cohesive_energy_eV_per_atom": 4.58, "band_gap_eV": 0.0, "states_at_fermi_level_per_eV_per_atom": 0.63, "unenhanced_sommerfeld_coefficient_mJ_per_K2_per_mol_of_atoms": 1.49, "density_g_per_cm3": 5.5, "volume_Å3_per_atom": 25.71, "magnetic_order": "ferromagnetic", "kind_of_order_is_decided_in_this_method": false, "net_moment_μB_per_formula_unit": 0.35, "formation_energy_with_spin_orbit_eV_per_atom": -1.011, "band_gap_with_spin_orbit_eV": 0.0, "states_at_fermi_level_with_spin_orbit_per_eV_per_atom": 0.63, "dimensions_of_bonding": 3, "is_polar": false, "nearest_neighbours_Å": {"Sc–Sb": 3.07, "Y–Sb": 3.15}, "neighbours": {"Y": "5 Sb (4 at 3.15 and 1 at 3.16 Å), 4 Sc at 3.59 Å and 4 Y at 3.93 Å", "Sc": "4 Sb at 3.07 Å, 4 Sc at 3.07 Å and 4 Y at 3.59 Å", "Sb": "4 Sc at 3.07 Å and 5 Y (4 at 3.15 and 1 at 3.16 Å)"}, "lowest_mixture_of_other_formulas": [{"formula": "YSc2Sb", "space_group": "Cmcm", "share_of_atoms": 0.667, "formation_energy_eV_per_atom": -0.741, "structure_is_from": "Alexandria"}, {"formula": "YSb", "space_group": "Fm-3m", "share_of_atoms": 0.333, "formation_energy_eV_per_atom": -1.399, "structure_is_from": "the Materials Project"}], "energy_above_that_mixture_meV_per_atom": -51}, "structure": {"origin_choice": 2, "cell": {"a": 4.341, "c": 8.187}, "sites": [["Y", "2c", 0.25, 0.25, 0.3498], ["Sc", "2a", 0.75, 0.25, 0], ["Sb", "2c", 0.25, 0.25, 0.7356]], "relaxed_in": "r²SCAN", "before_relaxation": {"source": "a calculated one from the Materials Cloud three-dimensional crystals database, as copied in the data set Massive Atomic Diversity", "space_group": "P4/nmm", "origin_choice": 2, "cell": {"a": 4.284, "c": 8.078}, "sites": [["Y", "2c", 0.25, 0.25, 0.3496], ["Sc", "2a", 0.75, 0.25, 0], ["Sb", "2c", 0.25, 0.25, 0.7359]]}}, "notes_on_the_results": {"notes": ["The formation energy is relative to hcp Y (ferromagnetic in r²SCAN, unlike the real metal; the moments lower it by about 40 meV per atom), hcp Sc (ferromagnetic in r²SCAN, unlike the real metal; the moments lower it by about 40 meV per atom) and rhombohedral Sb.", "Learned potentials relaxed some other structures of this formula and put them higher, and DFT didn't calculate them, so one may still be lower. The nearest is in space group I4/mmm, and is estimated to lie about 25 meV per atom higher.", "The relaxed crystal is itself among the listed phases, one built by analogy with a form of TbScSb.", "The magnetic order is undecided, since the lowest states are too close to rank with confidence. DFT often gives a metal weak moments that the real one lacks, so this one's may not be real."]}, "run_times": {"relaxation_and_ground_state": ["r²SCAN single point, 10 runs: from 8 s (6 atoms, 294 k-points, light settings) to 1.9 min (12 atoms, 196 k-points, spin-polarised, light settings) on 4 vCPUs, summing to 5.7 min.", "r²SCAN single point, 6 runs (spin-polarised): from 9 s (12 atoms, 150 k-points, light settings) to 40 s (12 atoms, 288 k-points) on 16 vCPUs, summing to 2.0 min.", "r²SCAN relaxation, 4 runs (spin-polarised, 4 steps): from 15 s (6 atoms, 294 k-points) to 3.6 min (24 atoms, 72 k-points) on 16 vCPUs, summing to 9.3 min.", "r²SCAN single point with band energies (6 atoms, 576 k-points, bands at 152 k-points, spin-polarised): 21 s on 16 vCPUs (Intel Xeon).", "r²SCAN single point with density of states (6 atoms, 128 k-points, 1,024-point k-mesh for the density of states, spin-polarised): 42 s on 4 vCPUs (Intel Xeon).", "r²SCAN+SOC single point with density of states (6 atoms, 128 k-points, 1,024-point k-mesh for the density of states): 35 s on 16 vCPUs (AMD EPYC).", "Together these used 3.7 vCPU-hours."]}}